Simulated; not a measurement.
{"formula": "Nb2V3W2", "space_group": "C2/m", "property": "orbital make-up of the electronic states", "method": {"name": "r²SCAN, with Löwdin's projections of the states", "program": "our DFT code", "known_error": "In our tests on 61 crystals, our DFT code and VASP agreed within 0.05 eV on a centre and 1 point on a share nine times in ten, but another choice of orbitals often changes a share by 10 to 60% of itself, and typically moves a centre by 0.1 eV, or by 0.3 for an early metal's d and 0.7 for a metal's p."}, "notes": ["Our DFT code projects the states on free atoms' orbitals, made orthogonal by Löwdin's method, and our own script averages over energy, so counts and shares are approximate.", "A shell's centre is the mean energy of the middle 80% of its filled states, over all its element's atoms, and its marks are the means around their 10% and 90% points. Its count includes its share of the bonds, so a formally empty shell has one too.", "Energies are from the Fermi level, and states are counted down to −17 eV. A shell may have gaps between its marks, so its centre is a mean and needn't be a level. Weight in a distant band can pull a mark far out, and the centre too.", "Densities of states are of both spins, and are converged to about 5%, except beside narrow peaks and in dips. Those at the Fermi level are averaged over about 0.1 eV, so beside a steep edge they take in its tail.", "The rest of the states lies in shells that aren't named, such as most elements' outer s, or in no orbital, as between the atoms. Most metals' empty p shells aren't projected on, so their neighbours' counts and shares take in part of that weight.", "These states are calculated without spin–orbit coupling, which would split W 5d."], "structure": {"cell": {"a": 18.229, "b": 4.315, "c": 2.747, "beta": 94.99}, "sites": [["Nb", "4i", 0.2885, 0, 0.8641], ["V", "2a", 0, 0, 0], ["V", "4i", 0.1356, 0, 0.424], ["W", "4i", 0.4316, 0, 0.2921]], "relaxed_in": "r²SCAN", "starting_structure": "a calculated one from the Alexandria database"}, "values": {"filled_shells": {"Nb 4d": {"electrons_per_atom": 4.4, "centre_eV": -1.83, "lower_mark_eV": -3.6, "upper_mark_eV": -0.4}, "V 3d": {"electrons_per_atom": 3.9, "centre_eV": -1.39, "lower_mark_eV": -3.4, "upper_mark_eV": -0.2}, "W 5d": {"electrons_per_atom": 5.0, "centre_eV": -2.34, "lower_mark_eV": -4.1, "upper_mark_eV": -0.7}}, "states_at_the_fermi_level_per_eV_per_atom": 1.1, "mean_states_per_eV_per_atom_in_ranges_from_the_fermi_level": {"−1.5 to 0 eV": 1.43, "−0.3 to 0 eV": 1.3, "0 to 0.3 eV": 0.87, "0 to 1.5 eV": 0.62}, "shares_at_the_fermi_level_percent": {"V 3d": 53, "Nb 4d": 22, "W 5d": 13, "the rest": 13}, "states_at_the_fermi_level_per_eV_per_atom_of_its_element": {"Nb 4d": 0.82, "V 3d": 1.35, "W 5d": 0.49}}, "ground_state": {"method": "r²SCAN", "program": "our DFT code", "energy_above_hull_meV_per_atom": 87, "magnetic_order": "none"}, "notes_on_the_results": {"notes": ["Within 1.5 eV of the Fermi level the density of states, per eV and atom and averaged over about 0.1 eV, is highest (1.60) at −0.55 eV. It stays above half of that from −2.23 to +0.18 eV, which reaches beyond those 1.5 eV. Within 1.5 eV of the Fermi level it is lowest (0.44) at +0.85 eV."]}, "run_times": {"this_property": ["Our DFT code, r²SCAN single point with density of states (7 atoms, 1,053 k-points, 6,144-point k-mesh for the density of states): 91 s on 16 vCPUs (Intel Xeon)."]}}